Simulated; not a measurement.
{"formula": "Sc3TiCo4", "space_group": "P4/mmm", "property": "orbital make-up of the electronic states", "method": {"name": "r²SCAN, with Löwdin's projections of the states", "program": "our DFT code", "known_error": "In our tests on 61 crystals, our DFT code and VASP agreed within 0.05 eV on a centre and 1 point on a share nine times in ten, but another choice of orbitals often changes a share by 10 to 60% of itself, and typically moves a centre by 0.1 eV, or by 0.3 for an early metal's d and 0.7 for a metal's p."}, "notes": ["Our DFT code projects the states on free atoms' orbitals, made orthogonal by Löwdin's method, and our own script averages over energy, so counts and shares are approximate.", "A shell's centre is the mean energy of the middle 80% of its filled states, over all its element's atoms, and its marks are the means around their 10% and 90% points. Its count includes its share of the bonds, so a formally empty shell has one too.", "Energies are from the Fermi level, and states are counted down to −12 eV, or −17 for Sc 3d and Ti 3d. A shell may have gaps between its marks, so its centre is a mean and needn't be a level. Weight in a distant band can pull a mark far out, and the centre too.", "Densities of states are of both spins, and are converged to about 5%, except beside narrow peaks and in dips. Those at the Fermi level are averaged over about 0.1 eV, so beside a steep edge they take in its tail.", "The rest of the states lies in shells that aren't named, such as most elements' outer s, or in no orbital, as between the atoms. Most metals' empty p shells aren't projected on, so their neighbours' counts and shares take in part of that weight.", "The d shell of Sc is wide enough to take in part of the neighbours' states, so its weight in the filled states and at the Fermi level can be too high.", "The remaining notes are on the crystal's structure and ground state.", "r²SCAN puts the magnetic metals Cr, Fe and Co too low in energy beside many of their compounds, so one that has been made can seem unstable, most of all where that element is among its competing phases.", "r²SCAN can give a metal moments that are too large, or that the real one lacks, and can choose the wrong order."], "values": {"filled_shells": {"Sc 3d": {"electrons_per_atom": 2.0, "centre_eV": -1.77, "lower_mark_eV": -3.4, "upper_mark_eV": -0.6}, "Ti 3d": {"electrons_per_atom": 2.9, "centre_eV": -2.1, "lower_mark_eV": -3.7, "upper_mark_eV": -0.7}, "Co 3d": {"electrons_per_atom": 7.9, "centre_eV": -1.84, "lower_mark_eV": -3.1, "upper_mark_eV": -0.8}}, "states_at_the_fermi_level_per_eV_per_atom": 0.36, "mean_states_per_eV_per_atom_in_ranges_from_the_fermi_level": {"−1.5 to 0 eV": 1.38, "−0.3 to 0 eV": 0.38, "0 to 0.3 eV": 0.35, "0 to 1.5 eV": 0.59}, "shares_at_the_fermi_level_percent": {"Sc 3d": 27, "Co 3d": 21, "Ti 3d": 16, "the rest": 35}, "states_at_the_fermi_level_per_eV_per_atom_of_its_element": {"Sc 3d": 0.26, "Ti 3d": 0.47, "Co 3d": 0.15}}, "structure": {"cell": {"a": 3.09, "c": 12.489}, "sites": [["Sc", "1a", 0, 0, 0], ["Sc", "2g", 0, 0, 0.2527], ["Ti", "1b", 0, 0, 0.5], ["Co", "2h", 0.5, 0.5, 0.1285], ["Co", "2h", 0.5, 0.5, 0.389]], "relaxed_in": "r²SCAN", "starting_structure": "a calculated one from the Alexandria database"}, "ground_state": {"method": "r²SCAN", "program": "our DFT code", "energy_above_hull_meV_per_atom": 3, "magnetic_order": "ferrimagnetic"}, "notes_on_the_results": {"notes": ["Within 1.5 eV of the Fermi level the density of states, per eV and atom and averaged over about 0.1 eV, is highest (2.25) at the lower end of that range. Within 1.5 eV of the Fermi level it is lowest (0.31) at +0.40 eV."]}, "run_times": {"this_property": ["Our DFT code, r²SCAN single point with density of states (8 atoms, 432 k-points, 2,646-point k-mesh for the density of states, spin-polarised): 33 s on 16 vCPUs (AMD EPYC)."]}}